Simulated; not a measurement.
{"formula": "Mg3Ag2In3", "space_group": "R32", "property": "plasma frequency and Fermi velocity", "method": {"name": "r²SCAN", "program": "The DFT code and BoltzTraP2 26.3.1", "known_error": "In our tests on 28 metals, its plasma frequencies missed the measured ones by 13% in the median and were mostly too high, most of all in the magnets Fe and FeSn, at 1.7 and 2.6 times the measured."}, "notes": ["BoltzTraP2 interpolated the bands from 2480 irreducible k-points. The sums over the Fermi surface are at 300 K, without spin–orbit coupling. The plasma frequency is Drude's, unscreened. All electrons are taken to have one mean free path λ, which isn't calculated. Correlations that make electrons heavier are left out."], "structure": {"cell": {"a": 7.856, "c": 9.531}, "sites": [["Mg", "9d", 0.2803, 0, 0], ["Ag", "6c", 0, 0, 0.2389], ["In", "9e", 0.7214, 0, 0.5]], "relaxed_in": "r²SCAN", "starting_structure": "a calculated one from the Alexandria database"}, "values": {"plasma_frequency_eV": 5.1, "rms_fermi_velocity_1e5_m_per_s": 7.09, "resistivity_times_mean_free_path_1e-16_ohm_m2": 15.0, "lowest_plasma_frequency_eV": 4.73, "highest_plasma_frequency_eV": 5.77, "resistivity_times_mean_free_path_along_best_axis_1e-16_ohm_m2": 11.7, "resistivity_times_mean_free_path_along_worst_axis_1e-16_ohm_m2": 17.5}, "ground_state": {"method": "r²SCAN", "program": "dft", "energy_above_hull_meV_per_atom": 53, "magnetic_order": "none"}, "notes_on_the_results": {"notes": ["The plasma frequency is 4.73 eV in the ab plane and 5.77 along c, with a root mean square of 5.10. On their own k-mesh, these sums have 0.42 states per eV and atom at the Fermi level.", "The resistivity times λ is 17.5 × 10⁻¹⁶ Ω m² in the ab plane and 11.7 along c, with a harmonic mean of 15.0."]}, "run_times": {"this_property": ["r²SCAN single point with band energies (8 atoms, 256 k-points, bands at 58 k-points): 20 s on 4 vCPUs (AMD EPYC).", "r²SCAN single point with band energies, 9 runs (8 atoms, 256 k-points): from 10 s (bands at 144 k-points) to 33 s (bands at 1,240 k-points) on 16 vCPUs (AMD EPYC), summing to 3.3 min.", "BoltzTraP2, band interpolation and Boltzmann transport, 5 runs (8 atoms, 4 bands): from 7 s (58 irreducible k-points) to 46 s (2,480 irreducible k-points) on 4 vCPUs (AMD EPYC), summing to 89 s.", "Together these used 61 vCPU-minutes."]}}